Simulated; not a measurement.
{"formula": "TaWO4", "space_group": "Cmmm", "property": "refractive index and optical absorption", "method": {"name": "r²SCAN+U by independent particles, moved to HSE06's gap, without excitons, local fields, phonons or spin–orbit coupling", "program": "dft", "known_error": "We have no test on magnets, and in our tests on 54 other crystals with direct gaps over 1.2 eV, it missed the refractive index measured below the gap by 3% on average."}, "notes": ["In a magnet one shift for all transitions is crude, and those within an ion's own shell, which colour many such crystals, are missing. If p, d or f levels of W form a band edge, spin–orbit coupling mixes them, which can brighten a weak or forbidden transition, though not one that parity forbids, and can shrink the spread between polarisations.", "Spin–orbit coupling, which is left out, may change the gap and this spectrum.", "The onsets share the error of HSE06's gap. In our one test on a magnet of a 4d or 5d metal HSE06's gap was about 2 eV wider than the measured one, and in 44 magnetic insulators of 3d metals it missed by 0.7 eV on average.", "The remaining notes are on the crystal's structure and ground state.", "The gap in r²SCAN+U may be too narrow, but a U on Mo or W can also open a gap in a crystal that is really a metal.", "The magnetic orders were compared without spin–orbit coupling, which is strong on W, and can change which is lowest.", "r²SCAN+U can choose the wrong magnetic order, or give one to a crystal that really has none."], "caution": "Some of these results are doubtful; see the notes after them.", "values": {"refractive_index_at_long_wavelengths": 2.52, "electronic_permittivity": 6.37, "refractive_index_at_589_nm": 3.11, "refractive_index_at_589_nm_by_polarisation": {"along a": 3.69, "along b": 2.73, "along c": 2.83}, "birefringence_at_long_wavelengths": 0.397, "birefringence_at_589_nm": 0.961, "abbe_number": null, "onset_of_direct_absorption_at_1_per_μm_eV": 2.05, "onset_above_band_gap_eV": 1.53, "onset_of_direct_absorption_at_10_per_μm_eV": 2.28, "direct_absorption_at_589_nm_per_μm": 1.5, "efficiency_of_an_ideal_solar_cell_0.5_μm_thick_by_direct_absorption_percent": 5.1}, "structure": {"cell": {"a": 6.777, "b": 6.823, "c": 3.116}, "sites": [["Ta", "2a", 0, 0, 0], ["W", "2c", 0.5, 0, 0.5], ["O", "4g", 0.2887, 0, 0], ["O", "4j", 0, 0.1869, 0.5]], "relaxed_in": "r²SCAN+U (U = 3 eV on W)", "starting_structure": "a calculated one from the Alexandria database"}, "ground_state": {"method": "r²SCAN+U", "program": "dft", "energy_above_hull_meV_per_atom": 76, "magnetic_order": "antiferromagnetic"}, "notes_on_the_results": {"notes": ["Every transition is moved down by 0.14 eV, which makes the least direct gap 0.73 eV, as in HSE06. The band gap in HSE06 is 0.52 eV, and without phonons nothing is absorbed between the two.", "The transition across r²SCAN+U's least direct gap is forbidden or nearly so: its Kane energy 2|p|²/m is under 0.01 eV. The first transition at that point whose mean Kane energy is 1 eV or more lies 1.95 eV higher.", "Direct absorption that is under 1 per μm, but can still matter in a thick piece, begins at the least direct gap of 0.73 eV.", "Some polarisation reaches 1 per μm at 1.38 eV, but from 1.63 to 1.95 eV none does, and only at 2.08 eV do they all. By axis, it is first reached at 2.08 eV along a, 2.01 eV along b and 1.38 eV along c.", "Up to 8 eV, the mean ε₂, smoothed, has peaks of 7.5 at 2.7 eV and 6.1 at 5.9 eV.", "Light of 589 nm lies above the direct gap, so the index there is the real part of a complex one, which we haven't tested and which can change fast with the wavelength. The mean index rises by 0.3564 from 656 to 486 nm, for an Abbe number of 6.0, which doesn't count, since the crystal absorbs at or near those wavelengths.", "Sunlight (AM1.5G) offers 66.2 mA/cm² above the band gap of 0.52 eV, of which a film 500 nm thick on a mirror, with no reflection at its front, absorbs 23.6. With only the radiative loss of a perfect absorber with that gap, a film's efficiency would be 5.1%.", "Where absorption is strong near so narrow a direct gap, a small error in that gap changes the index greatly, even at long wavelengths. So the index, the permittivity and any birefringence may be far off.", "A weaker band lies below the main absorption, and the onset at 1 per μm may be either's.", "HSE06 can hold up moments and open a false gap in a compound of a 4d or 5d metal that is really a metal, as many ruthenates and molybdates are.", "The remaining notes are on the crystal's structure and ground state.", "Two compounds that might be among its lowest competing phases, W₈O₂₁ (from the Materials Project, space group Pbam, with 116 atoms in its primitive cell) and W₂₅O₇₃ (from the Materials Project, space group P2/c, with 196 atoms in its primitive cell), went uncalculated, so the energy above the hull may be too low.", "The lowest calculated mixture of competing phases rests on the fitted energy of W, with which that metal's compounds are usually off by 0.1 eV for each of its atoms, and seldom by over 0.3. Alloys and other metal-rich compounds of W are left out in r²SCAN+U, and one of them might lower the mixture.", "A U works against bonds between atoms of Mo or W, and favours moments in their place: in our tests with r²SCAN, it removed the pairs of MoO₂'s measured structure, and took the real La₂Mo₂O₇ from 9 to 67 meV per atom above the hull. Here such atoms have moments and lie near enough to bond, so those moments, the structure and any gap may be false, and the crystal may seem more stable than it is."]}, "run_times": {"this_property": ["HSE06 single point with band energies (12 atoms, 54 k-points, bands at 8 k-points, spin-polarised): 2.8 min on 16 vCPUs (Intel Xeon).", "PBEsol+U single point (12 atoms, 3×3×3 k-mesh, spin-polarised): 4 s on 4 vCPUs (AMD EPYC).", "HSE06 single point (12 atoms, 54 k-points, spin-polarised): 48 s on 16 vCPUs (AMD EPYC).", "r²SCAN+U single point with independent-particle optics, 2 runs (12 atoms, 288 k-points, spin-polarised): 24 s (1 k-point for the optics, 36 empty bands) and 16 min (54 empty bands) on 4 vCPUs (AMD EPYC).", "Together these used 2.0 vCPU-hours."]}}